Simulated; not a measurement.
{"material": "amorphous SiO₂/largely crystalline HfO₂ with an oxide layer of 50% Dy and 50% Nb", "family": "dipole layers between amorphous silica and largely crystalline hafnia", "design": {"dopant": "Dy", "codopant": "Nb", "share": 50}, "added_cations_1e14_per_cm2": {"Dy": 3.63, "Nb": 3.63}, "method": "Learned potentials made this structure. NEP89 quenched the two films, and PET-MAD relaxed them, and then, with every mass set to 25 u, melted the middle of the stack at 5000 K, held it at 3200 K for 4.5 ps, cooled it to 1400 K in 9 ps and then to 100 K, and relaxed it. r²SCAN in our DFT code at 500 eV (PAW, Γ point, dipole correction) then relaxed it for up to 12 steps, towards 0.12 eV/Å. Atoms tagged 0 stayed where the potentials put them, and those tagged 2 moved as one body. The undoped stacks' and crystalline oxides' values were calculated beforehand in our DFT code, with the same PAW files. A threshold shift is the vacuum step of a blank, which is the same stack with a layer of HfO₂, less this stack's. The learned potential is poor for open 4f shells, so it melted Y in place of Dy, and only the DFT relaxation tells the two apart. There Dy is trivalent, with its 4f electrons held in the core, so their levels are left out of the gap.", "check_against_measurements": "This method missed its check: for six elements, differences between mean shifts were 0.32 V off, where 0.25 was allowed and predicting no change gives 0.44. That supports a large change's direction, and not its size. The other quantities are unchecked. Measured with Dy alone, in other stacks: about −0.25 V from a 1 nm cap, of which an unknown share reached the interface (Van Elshocht et al., Journal of Vacuum Science and Technology B 27, 209, 2009). No measured shift was compared for Nb.", "limits": "There is no silicon channel, gate metal or fixed charge, and the layer was put at the interface by hand. The potentials have no explicit long-range electrostatics. PET-MAD's energies favour large dipoles more than r²SCAN's do, so it probably exaggerates differences between layers. The slab's free faces can set its gap. The melt's height is fixed by an assumed volume for each oxide, which the added thickness mostly repeats.", "note": "This is one small glass. Its step scatters from glass to glass by 0.6 to 1.2 V, depending on the layer, so only the mean of many is a prediction. A state's shares are as our DFT code divides it among the atoms, and another division would give other shares.", "caution": "Some of these results are doubtful; see the notes after them.", "zero_of_the_shifts": "The blank only adds HfO₂ to HfO₂, which should shift nothing, yet its vacuum step lies 0.26 ± 0.05 V from that of the stack with no layer, for an unknown cause. So the zero of these shifts is unsure by about that much, and those from the blank were mostly more negative than the measured ones.", "threshold_shift_of_all_cells_V": {"mean": -0.308, "standard_error": 0.074, "cells": 126, "mean_from_the_stack_with_no_layer": -0.041}, "r2SCAN": {"vacuum_step_hafnia_less_silica_eV": -0.804, "slab_gap_eV": 3.366, "highest_filled_state_shares": {"O": 0.95, "Si": 0.0, "Hf": 0.05, "Nb": 0.0, "Dy": 0.0}, "lowest_empty_state_shares": {"O": 0.33, "Si": 0.0, "Hf": 0.04, "Nb": 0.62, "Dy": 0.02}, "threshold_shift_V": -1.057, "largest_force_left_eV_per_angstrom": 0.099, "dopants": {"Dy": {"effective_coordination_number": 5.11, "oxygen_bond_angstrom": 2.296, "share_of_its_oxygens_on_Si": 0.12, "share_of_its_oxygens_on_Hf": 0.47}, "Nb": {"effective_coordination_number": 4.19, "oxygen_bond_angstrom": 1.892, "share_of_its_oxygens_on_Si": 0.22, "share_of_its_oxygens_on_Hf": 0.39}}, "Si_O_Si_bridges": 44, "oxygens_on_one_Si": 8, "O_O_bonds": 0}, "structure_from_the_learned_potentials": {"cell_angstrom": [10.5, 10.5, 29.0], "elements": "O O O O Si O Si O O O O O Si O O Si Si Si O Si Si O O O Si O Si O O Si O O O Si O O O O O Si Si O O Si O O O O O Si Si O O O O O O Si Si O Si O O O Si Si O O Si O O Si O Hf Hf O O O O O O O O O O O O Hf O O Hf Hf O O O Hf Hf O O Hf O Hf Hf O Hf Hf Hf Hf O O Hf O Hf O O O O O O O O O O Hf O O O O Hf Hf Hf Hf O O O O Hf O Hf O O Hf O O O O Nb O Dy Nb O O O O O O O O O O O O Dy Nb O Nb Dy Dy", "tags": "010011110010000101000110111100010010000011101100100010111111000110101101212112222211122112221222111211121121112222121111211121222112122222212111111111111111111111111111", "positions_angstrom": [[7.958, 3.794, 7.398], [6.392, 8.673, 9.718], [5.118, 6.359, 5.098], [9.864, 5.05, 5.847], [2.893, 9.626, 9.363], [0.838, 2.873, 9.565], [4.617, 3.208, 10.01], [6.267, 10.263, 11.733], [9.252, 0.925, 7.55], [0.346, 1.408, 5.416], [4.676, 3.895, 11.498], [6.62, 9.999, 7.412], [1.799, 3.466, 8.361], [5.679, 4.941, 7.187], [5.818, 0.955, 5.239], [2.363, 10.321, 16.006], [1.825, 1.175, 6.094], [6.952, 8.884, 11.233], [1.164, 7.209, 6.305], [4.845, 2.131, 5.79], [5.746, 4.946, 5.554], [6.064, 3.758, 9.425], [6.806, 2.33, 11.92], [1.703, 10.051, 6.1], [0.905, 1.346, 10.171], [6.644, 7.432, 11.907], [7.773, 6.311, 11.489], [7.179, 4.917, 12.006], [5.318, 7.782, 7.428], [0.31, 5.913, 6.879], [3.46, 8.271, 5.753], [4.989, 1.621, 10.236], [8.858, 8.914, 8.579], [5.643, 9.071, 8.361], [2.856, 8.729, 10.725], [2.117, 8.838, 8.178], [7.311, 4.863, 5.089], [4.976, 3.59, 5.038], [1.847, 2.175, 7.382], [2.095, 8.552, 6.58], [9.258, 7.432, 9.121], [4.794, 5.927, 18.653], [7.566, 0.765, 9.701], [9.296, 1.217, 5.92], [9.155, 6.697, 12.291], [3.301, 3.596, 9.117], [4.357, 10.012, 8.679], [9.771, 6.56, 7.904], [8.105, 6.528, 9.897], [6.4, 3.652, 7.871], [5.002, 7.804, 5.828], [8.697, 2.614, 5.344], [10.44, 7.642, 10.202], [8.28, 0.032, 5.371], [10.115, 0.432, 9.877], [8.592, 9.061, 11.445], [3.175, 8.709, 13.346], [8.868, 0.076, 8.895], [6.438, 1.141, 10.855], [0.702, 8.612, 12.415], [6.719, 10.214, 5.775], [3.318, 1.574, 5.516], [5.481, 2.404, 7.3], [1.09, 1.432, 11.782], [9.893, 8.042, 11.681], [8.514, 4.124, 5.902], [2.211, 0.563, 9.631], [6.064, 8.851, 5.15], [6.083, 3.738, 12.356], [8.1, 7.179, 15.353], [1.253, 4.799, 7.611], [2.274, 8.062, 12.137], [6.329, 2.559, 22.138], [8.76, 9.501, 19.803], [7.793, 2.556, 23.531], [7.303, 6.108, 18.266], [5.518, 4.618, 16.55], [1.075, 6.059, 22.142], [1.076, 9.563, 22.138], [1.078, 2.562, 22.148], [9.051, 9.572, 21.941], [3.84, 7.813, 23.897], [7.717, 0.871, 19.589], [5.845, 8.259, 14.272], [8.271, 4.533, 15.571], [6.646, 4.304, 23.96], [3.803, 9.573, 21.942], [1.006, 0.735, 18.782], [6.776, 0.616, 16.349], [3.838, 4.311, 23.908], [5.216, 7.807, 22.432], [7.798, 6.056, 23.53], [3.67, 6.514, 14.919], [1.401, 7.812, 23.95], [9.054, 2.56, 21.949], [5.21, 0.809, 22.43], [6.177, 4.4, 18.596], [5.06, 2.403, 18.065], [4.88, 9.612, 18.251], [10.46, 0.812, 22.433], [5.038, 0.788, 20.261], [3.754, 5.83, 16.917], [3.71, 9.687, 19.896], [6.651, 7.807, 23.956], [0.864, 4.487, 18.442], [6.207, 0.631, 18.182], [7.798, 9.56, 23.527], [3.868, 2.514, 19.835], [10.142, 0.82, 20.351], [10.034, 9.876, 18.152], [2.548, 6.059, 23.527], [6.325, 9.558, 22.142], [2.546, 2.56, 23.536], [9.086, 4.311, 23.904], [2.452, 3.503, 18.89], [1.394, 0.809, 23.96], [2.996, 4.21, 15.949], [7.766, 2.952, 17.881], [4.874, 8.05, 20.287], [10.303, 4.401, 20.176], [9.085, 0.808, 23.906], [10.279, 2.478, 18.312], [5.144, 3.981, 20.288], [8.719, 6.152, 19.814], [6.643, 0.809, 23.956], [7.465, 9.226, 18.101], [3.836, 0.812, 23.904], [1.397, 4.313, 23.962], [10.463, 7.812, 22.429], [8.843, 2.568, 19.832], [0.797, 7.953, 18.054], [10.462, 4.308, 22.436], [7.588, 7.816, 20.142], [9.053, 6.062, 21.945], [9.09, 7.813, 23.898], [3.805, 6.057, 21.944], [2.547, 9.564, 23.526], [3.803, 2.564, 21.95], [5.21, 4.305, 22.436], [10.182, 7.86, 20.037], [6.327, 6.055, 22.145], [5.955, 7.704, 18.625], [5.119, 7.46, 16.644], [7.75, 4.296, 20.02], [0.07, 4.251, 16.574], [10.122, 8.036, 16.436], [9.596, 6.197, 15.959], [9.944, 6.153, 18.103], [2.127, 5.096, 13.948], [9.075, 3.024, 16.493], [2.155, 0.942, 17.147], [1.381, 0.318, 14.772], [2.185, 8.771, 16.454], [1.98, 6.237, 17.929], [3.198, 2.508, 13.785], [3.92, 10.369, 15.459], [5.739, 3.925, 13.927], [0.341, 6.109, 14.683], [2.496, 0.977, 20.065], [0.622, 3.3, 13.934], [1.912, 9.264, 19.098], [9.312, 1.396, 15.75], [4.578, 2.789, 15.63], [1.531, 1.806, 13.577], [2.293, 6.47, 12.269], [4.231, 8.458, 14.923], [6.376, 5.962, 14.979], [8.536, 9.712, 16.266]]}, "structure_after_r2SCAN": {"cell_angstrom": [10.5, 10.5, 29.0], "elements": "O O O O Si O Si O O O O O Si O O Si Si Si O Si Si O O O Si O Si O O Si O O O Si O O O O O Si Si O O Si O O O O O Si Si O O O O O O Si Si O Si O O O Si Si O O Si O O Si O Hf Hf O O O O O O O O O O O O Hf O O Hf Hf O O O Hf Hf O O Hf O Hf Hf O Hf Hf Hf Hf O O Hf O Hf O O O O O O O O O O Hf O O O O Hf Hf Hf Hf O O O O Hf O Hf O O Hf O O O O Nb O Dy Nb O O O O O O O O O O O O Dy Nb O Nb Dy Dy", "tags": "010011110010000101000110111100010010000011101100100010111111000110101101212112222211122112221222111211121121112222121111211121222112122222212111111111111111111111111111", "positions_angstrom": [[7.958, 3.794, 7.398], [6.359, 8.649, 9.734], [5.118, 6.359, 5.098], [9.864, 5.05, 5.847], [2.879, 9.677, 9.339], [0.787, 2.908, 9.517], [4.621, 3.218, 10.008], [6.233, 10.267, 11.717], [9.252, 0.925, 7.55], [0.346, 1.408, 5.416], [4.702, 3.931, 11.474], [6.62, 9.999, 7.412], [1.799, 3.466, 8.361], [5.679, 4.941, 7.187], [5.818, 0.955, 5.239], [2.355, 10.969, 15.868], [1.825, 1.175, 6.094], [6.906, 8.873, 11.255], [1.164, 7.209, 6.305], [4.845, 2.131, 5.79], [5.746, 4.946, 5.554], [6.071, 3.752, 9.418], [6.776, 2.333, 11.956], [1.703, 10.051, 6.1], [0.896, 1.402, 10.165], [6.657, 7.387, 11.944], [7.817, 6.3, 11.443], [7.261, 4.875, 11.861], [5.318, 7.782, 7.428], [0.31, 5.913, 6.879], [3.46, 8.271, 5.753], [4.983, 1.632, 10.238], [8.858, 8.914, 8.579], [5.643, 9.071, 8.361], [2.837, 8.821, 10.704], [2.117, 8.838, 8.178], [7.311, 4.863, 5.089], [4.976, 3.59, 5.038], [1.847, 2.175, 7.382], [2.095, 8.552, 6.58], [9.272, 7.445, 9.112], [4.855, 6.728, 18.52], [7.557, 0.774, 9.706], [9.296, 1.217, 5.92], [9.175, 6.722, 12.26], [3.294, 3.593, 9.123], [4.357, 10.012, 8.679], [9.771, 6.56, 7.904], [8.105, 6.556, 9.863], [6.4, 3.652, 7.871], [5.002, 7.804, 5.828], [8.697, 2.614, 5.344], [10.436, 7.669, 10.201], [8.28, 0.032, 5.371], [10.103, 0.465, 9.908], [8.539, 9.068, 11.438], [3.046, 9.139, 13.274], [8.869, 0.088, 8.91], [6.425, 1.152, 10.866], [0.628, 8.813, 12.35], [6.719, 10.214, 5.775], [3.318, 1.574, 5.516], [5.481, 2.404, 7.3], [1.148, 1.636, 11.745], [9.873, 8.1, 11.666], [8.514, 4.124, 5.902], [2.18, 0.611, 9.579], [6.064, 8.851, 5.15], [6.111, 3.798, 12.326], [7.988, 7.76, 15.104], [1.253, 4.799, 7.611], [2.219, 8.309, 12.147], [6.372, 3.417, 21.984], [8.787, 10.356, 19.656], [7.837, 3.415, 23.377], [7.342, 6.961, 18.11], [5.57, 5.363, 16.387], [1.119, 6.918, 21.988], [1.12, 10.422, 21.984], [1.122, 3.42, 21.994], [9.095, 10.43, 21.786], [3.884, 8.671, 23.743], [7.768, 1.731, 19.473], [5.793, 8.757, 14.021], [8.257, 5.199, 15.354], [6.69, 5.163, 23.806], [3.847, 10.432, 21.788], [1.042, 1.532, 18.597], [6.652, 1.59, 16.24], [3.882, 5.169, 23.754], [5.26, 8.666, 22.278], [7.842, 6.914, 23.376], [3.729, 7.05, 14.82], [1.445, 8.67, 23.796], [9.098, 3.418, 21.795], [5.254, 1.668, 22.276], [6.256, 5.225, 18.454], [5.091, 3.239, 17.966], [4.858, 10.455, 18.106], [10.504, 1.67, 22.279], [5.068, 1.62, 20.11], [3.791, 6.518, 16.824], [3.702, 10.518, 19.75], [6.695, 8.665, 23.802], [0.892, 5.288, 18.261], [6.207, 1.447, 18.122], [7.842, 10.419, 23.373], [3.904, 3.379, 19.705], [10.208, 1.667, 20.187], [10.033, 10.714, 17.981], [2.592, 6.918, 23.373], [6.369, 10.417, 21.988], [2.59, 3.419, 23.382], [9.129, 5.169, 23.75], [2.526, 4.429, 18.797], [1.438, 1.667, 23.805], [3.011, 4.834, 15.99], [7.862, 3.806, 17.761], [4.894, 8.885, 20.127], [10.36, 5.202, 20.018], [9.129, 1.667, 23.751], [10.363, 3.294, 18.127], [5.214, 4.821, 20.142], [8.745, 7.009, 19.671], [6.686, 1.668, 23.802], [7.445, 10.128, 17.954], [3.88, 1.67, 23.75], [1.441, 5.171, 23.808], [10.507, 8.67, 22.274], [8.931, 3.428, 19.682], [0.784, 8.739, 17.886], [10.506, 5.167, 22.282], [7.61, 8.681, 19.967], [9.096, 6.92, 21.79], [9.134, 8.671, 23.744], [3.849, 6.915, 21.79], [2.591, 10.422, 23.372], [3.847, 3.422, 21.796], [5.254, 5.164, 22.281], [10.193, 8.698, 19.873], [6.371, 6.913, 21.991], [5.943, 8.531, 18.465], [5.0, 8.293, 16.545], [7.809, 5.147, 19.882], [0.08, 5.056, 16.363], [9.928, 8.822, 16.348], [9.507, 6.975, 15.83], [9.96, 6.921, 17.962], [1.946, 5.555, 14.117], [9.1, 3.794, 16.314], [2.244, 1.657, 16.96], [1.264, 0.893, 14.704], [2.073, 9.46, 16.368], [1.982, 7.031, 17.741], [3.109, 3.051, 13.847], [3.873, 10.923, 15.248], [5.803, 4.19, 13.862], [0.308, 6.936, 14.607], [2.538, 1.822, 19.854], [0.504, 3.799, 13.753], [1.895, 10.064, 18.964], [9.32, 2.13, 15.633], [4.635, 3.36, 15.637], [1.49, 2.322, 13.482], [2.279, 6.734, 12.354], [4.23, 9.012, 14.778], [6.333, 6.467, 14.617], [8.534, 10.617, 16.141]]}, "notes_on_the_results": {"known_limit": "Where our DFT code holds a lanthanide's 4f shell in the core, it uses pslibrary's PAW files with an added f projector. That projector was set by agreement with VASP, so a repeat in VASP isn't wholly independent. "}, "run_times": ["melt and quench of 2 cells with the learned potential PET-MAD, 64 runs (168 atoms): 1,987 to 5,715 s each on 4 vCPUs (AMD EPYC, Intel Xeon).", "r²SCAN relaxation in our DFT code, 127 runs (168 atoms): 121 to 622 s each on 16 vCPUs (AMD EPYC, Intel Xeon).", "HSE06 single point in our DFT code, 4 runs (168 atoms): 424 to 1,151 s each on 16 vCPUs (AMD EPYC, Intel Xeon)."]}